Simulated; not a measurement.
{"formula": "LaMg4", "space_group": "Immm", "property": "optical response and colour of a metal", "method": {"name": "r²SCAN", "program": "dft", "known_error": "In our tests on 21 metals, its reflectance near 633 nm missed the measured one by 4 percentage points in the median, but by 19 to 28 in copper, TiN and AuAl₂, and in an earlier test by 38 in VN."}, "notes": ["The spectrum is that of independent particles, without local fields or spin–orbit coupling. The free electrons' damping isn't calculated, but taken as 0.1 eV. The transitions between bands are smeared by 0.1 eV, and their lifetimes, which would smooth peaks and dips, are left out.", "A reflectance is a flat surface's at normal incidence, and the colour is that of its mirror reflection in daylight. They and ε are means over polarisations. The film is free-standing and has that mean ε, and the sunlight is AM1.5G. The sphere is far smaller than the wavelength, and a value for a range is a mean over photon energy.", "r²SCAN misplaces the f levels of La, so the transitions from or to them are unreliable.", "The lowest plasmon is taken as the first energy at which ε₁ rises through zero with an ε₂ under 2, or under 5 if that zero is sharp. The strongest peak of energy loss can lie far higher. Over 8 eV ε₁ often grazes zero, so the plasmon can be many eV wide, and another zero could have counted. Its energy hasn't been tested against measurement."], "structure": {"cell": {"a": 3.462, "b": 5.233, "c": 14.559}, "sites": [["La", "2a", 0, 0, 0], ["Mg", "4i", 0, 0, 0.3962], ["Mg", "4j", 0.5, 0, 0.2182]], "relaxed_in": "r²SCAN", "starting_structure": "a calculated one from the Alexandria database"}, "values": {"unscreened_plasma_energy_of_free_electrons_eV": 4.26, "least_unscreened_plasma_energy_over_polarisations_eV": 3.47, "polarisation_of_plasmon_and_onset": "along a", "lowest_plasmon_eV": 11.05, "interband_onset_eV": null, "reflectance_percent": {"450 nm": 72, "550 nm": 73, "633 nm": 75, "650 nm": 76}, "permittivity_at_633_nm": {"ε1": -18, "ε2": 18}, "interband_ε2": {"0.5 eV": 78, "0.75 eV": 64, "1 eV": 53, "1.25 eV": 37, "1.5 eV": 33, "2 eV": 17, "3 eV": 6.8, "5 eV": 2.5}, "plasmonic_quality_−ε1/ε2_at_633_nm": 1.0, "colour_CIELAB": {"L*": 88, "a*": 1, "b*": 1, "C*": 2}, "sunlight_absorbed_by_an_opaque_piece_percent": 27, "daylight_through_a_10_nm_film_percent": 24, "width_of_hyperbolic_range_eV": 0.0, "absorption_of_a_small_sphere_in_water_um2_per_um3": {"400 to 700 nm": 15, "700 to 1350 nm": 3.2}, "mean_interband_ε2_from_800_to_2500_nm": 51}, "ground_state": {"method": "r²SCAN", "program": "dft", "energy_above_hull_meV_per_atom": 69, "magnetic_order": "none"}, "notes_on_the_results": {"notes": ["The free electrons' plasma energy is 4.26 eV (5.5 along a, 3.6 along b and 3.5 along c). The plasmon is given for light polarised along a, where the crystal conducts best. With the transitions between bands, the lowest plasmon lies at 11.05 eV, where that polarisation's ε₁ rises through zero and ε₂, with the free electrons' part, is 0.13.", "For light polarised along a, the ε₂ of the transitions between bands is already over 1 at 0.3 eV, the lowest energy that is looked at, so no onset is given. A clear window, in which it stays under 1 just above the plasmon, is looked for only where the plasmon lies under 5 eV.", "At 633 nm, by axis, ε is −21 + 13i along a, −19 + 19i along b and −14 + 22i along c. Depending on the polarisation, it reflects 81% along a, 75% along b and 70% along c, a contrast of 12 points by the unrounded values.", "The absorption of a small sphere of it in water has no strong, clear peak between 0.5 and 5 eV, but rises to 215 μm² per μm³ by 5 eV. The sphere's plasmon needs ε₁ near −3.5 and a small ε₂.", "From 1.32 eV to 1.42 eV, ε₁ is negative for one polarisation and positive for another. But to count as hyperbolic it has to be larger in size than ε₂ in both, and no such range is 0.05 eV wide. Within that stretch it comes nearest at 1.36 eV, where ε is −39 + 33i along a, 1.4 + 38i along b and −11 + 32i along c."]}, "run_times": {"this_property": ["r²SCAN single point with independent-particle optics (5 atoms, 480 k-points, 240-point k-mesh for the optics, 76 bands, k·p interpolation between the k-points): 43 s on 4 vCPUs (AMD EPYC)."]}}